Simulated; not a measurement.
{"property": "energy of a planar fault in a random alloy", "host": "Al", "host_structure": "fcc", "alloy": "Al(1−x)Si(x) at x = 0.083", "fault": "intrinsic stacking fault on (1 1 1)", "series": ["The intrinsic stacking fault on (1 1 1) in fcc Al(1−x)Si(x)", "The intrinsic stacking fault on (1 1 1) in fcc Al with a guest on a twelfth of the sites of Al"], "definition": "The energy is the excess over the same cell before it slips, for each unit of area. It's the mean over six planes, each slipped in turn, with no atoms changing places, and so with no segregation. The alloy is taken as random, in the host's structure, and needn't be stable so.", "method": "r²SCAN, with plane waves and PAW, in a leaning periodic cell of 72 atoms with no vacuum, and one fault in its 14 Å. The cell is a special quasirandom one of our own making, with as many guests in each plane, annealed so that their pairs, and the changes in those on slipping, are near a random alloy's. Its volume and atoms were relaxed. After each slip the atoms and the cell's height relaxed again. The plane waves faded out smoothly about a cutoff of 300 eV, with Gaussian smearing of 0.2 eV, and energies are taken to zero width. It was relaxed on 4×4×3 k-points, and its energy is on 9×9×6. The DFT code's search for lower electronic states ran on each final structure, on the coarser mesh, and included magnetic ones. PBEsol and RPBE repeated every slip as single points on r²SCAN's structures, at 300 and 300 eV. The structures were scaled by 1.005 for PBEsol and 1.018 for RPBE, which brings the pure host to that functional's own volume. There is no spin–orbit coupling, and no vibration or temperature. r²SCAN took 3 such cells, from different seeds, and the energy is their mean. The other methods took the first alone, and add r²SCAN's change from that to the mean. The details below are the first's.", "known_errors": "The changes from the pure host missed their check against six measured alloys, of Cu, Ag, Ni and Ge. All fell, as measured, but five fell too far, and the median error was 91% (19 mJ/m²). In Cu that can take the energy below zero, where the measured ones stay positive. The one semiconductor was GeSi, whose measured change is within its own error. Real alloys needn't be random. Denser k-meshes moved three metallic alloys' energies by about 2 mJ/m² or less, which is up to a third of a small one. Six pure metals in this short cell were within 3 mJ/m² of their own records, which is 16% for Ag. Dilute cells from different seeds can be alike, and then understate the error. ", "fault_energy_mJ_per_m2": {"r2SCAN": 128, "PBEsol": 101, "RPBE": 94.2}, "by_cell_r2SCAN_mJ_per_m2": [130, 130, 125], "by_slip_mJ_per_m2": {"r2SCAN": [128, 123, 134, 131, 131, 133], "PBEsol": [102, 98.2, 105, 104, 103, 105], "RPBE": [94.7, 90.8, 98.2, 96.6, 95.9, 98.3]}, "standard_deviation_of_single_slips_r2SCAN_mJ_per_m2": 3.8, "at_the_fault_r2SCAN": {"on_the_coarser_mesh_mJ_per_m2": 145, "bonds_across_a_plane": {"Al–Al": {"count": 30.3, "mean_ang": 2.847}, "Al–Si": {"count": 5.3, "mean_ang": 2.85}, "Si–Si": {"count": 0.3, "mean_ang": 2.967}}}, "before_the_slip_r2SCAN": {"a_ang": 3.978, "a_over_the_host's": 0.9957, "bonds_in_the_cell": {"Al–Al": {"count": 362.0, "mean_ang": 2.816}, "Al–Si": {"count": 68.0, "mean_ang": 2.797}, "Si–Si": {"count": 2.0, "mean_ang": 2.83}}, "cell_ang": [[8.438, -4.872, 0.0], [0.0, 9.744, 0.0], [0.0, 0.0, 13.78]], "atoms_ang": ["Al 1.411 0.814 1.150", "Al 2.816 3.246 1.148", "Al 4.238 0.796 1.130", "Al 5.622 3.244 1.145", "Al 7.007 0.794 1.134", "Al -0.002 8.122 1.148", "Al 1.409 5.681 1.149", "Al 2.833 -1.620 1.147", "Al 4.239 5.699 1.169", "Si 5.621 -1.610 1.142", "Al 7.012 -4.038 1.166", "Al -0.012 3.248 1.143", "Al 2.829 1.618 3.444", "Al 4.230 4.046 3.457", "Al 5.620 1.610 3.448", "Al 7.019 4.055 3.448", "Al -0.006 6.484 3.440", "Al 1.410 -0.817 3.447", "Al 2.833 6.493 3.449", "Al 4.242 -0.830 3.439", "Si 5.633 -3.244 3.459", "Al 7.013 -0.836 3.434", "Al -0.014 1.624 3.448", "Al 1.407 4.054 3.450", "Al 0.000 0.001 5.747", "Al 1.426 2.434 5.744", "Al 2.828 0.008 5.737", "Si 4.240 2.406 5.739", "Al 5.626 0.001 5.747", "Al 7.014 2.423 5.746", "Al -0.012 4.869 5.747", "Al 1.408 7.303 5.742", "Al 2.829 4.852 5.748", "Al 4.229 -2.437 5.740", "Al 5.621 4.864 5.733", "Al 7.029 -2.438 5.742", "Al 1.420 0.820 8.049", "Al 2.827 3.229 8.040", "Al 4.228 0.821 8.038", "Al 5.619 3.231 8.030", "Si 7.008 0.812 8.023", "Al -0.012 8.109 8.037", "Al 1.393 5.681 8.037", "Al 2.820 -1.618 8.037", "Al 4.222 5.681 8.040", "Al 5.631 -1.609 8.038", "Al 7.028 -4.060 8.040", "Al -0.006 3.259 8.040", "Si 2.827 1.616 10.350", "Al 4.213 4.047 10.336", "Al 5.617 1.616 10.331", "Al 7.022 4.058 10.332", "Al -0.018 6.491 10.323", "Al 1.413 -0.797 10.336", "Al 2.816 6.502 10.339", "Al 4.223 -0.790 10.334", "Al 5.624 -3.239 10.337", "Al 7.017 -0.791 10.328", "Al 0.008 1.631 10.340", "Al 1.408 4.050 10.329", "Al -0.005 0.012 12.638", "Al 1.411 2.438 12.621", "Al 2.827 0.010 12.626", "Al 4.221 2.432 12.622", "Si 5.610 0.020 12.613", "Al 7.020 2.432 12.628", "Al -0.022 4.873 12.627", "Al 1.405 7.310 12.627", "Al 2.813 4.878 12.637", "Al 4.237 -2.405 12.641", "Al 5.625 4.885 12.635", "Al 7.009 -2.400 12.638"]}, "run_times": ["r²SCAN relaxation of the perfect crystal, in the DFT code (1 atoms): 9 s on 8 vCPUs (AMD EPYC).", "r²SCAN relaxation and single point of the perfect alloy, in the DFT code, 3 runs (72 atoms): 217 to 367 s each on 16 vCPUs (AMD EPYC).", "r²SCAN relaxation and single point of the alloy, slipped on one plane, in the DFT code, 18 runs (72 atoms): 186 to 370 s each on 16 vCPUs (AMD EPYC).", "PBEsol search for the perfect crystal's volume, in the DFT code (1 atoms): 4 s on 8 vCPUs (AMD EPYC).", "PBEsol single points on r²SCAN's structures, in the DFT code, 7 runs (72 atoms): 79 to 93 s each on 16 vCPUs (AMD EPYC).", "RPBE search for the perfect crystal's volume, in the DFT code (1 atoms): 5 s on 8 vCPUs (AMD EPYC).", "RPBE single points on r²SCAN's structures, in the DFT code, 7 runs (72 atoms): 83 to 91 s each on 16 vCPUs (AMD EPYC)."]}